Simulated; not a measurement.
{"formula": "La2MgO2Se2", "space_group": "P-4m2", "property": "infrared spectrum", "method": {"name": "r²SCAN, from the harmonic vibrations at Γ and the Born charges", "program": "dft", "known_error": "In our tests of r²SCAN on 200 measured infrared and Raman lines of 41 crystals, half of the frequencies were within 1.6% and nine in ten within 7%, soft ones worst, but no intensity was compared with a measurement."}, "notes": ["By symmetry, the optical modes are 2A1, seen in Raman spectra alone; and 4B2 + 6E, seen in both Raman and infrared spectra.", "Only a few kinds of bond are examined in naming a mode's motion, so it may also stretch others.", "The lines are at their harmonic, transverse frequencies. Stability away from Γ wasn't calculated. Intensities are areas, averaged over directions and for a mole of the formula as it's written. A relative one has the largest as 100, and is null where symmetry forbids the line. Brackets give the direction of the field that is absorbed. Only the main shares of the kinetic energy are given.", "The remaining notes are on the crystal's structure and ground state.", "The gap in r²SCAN is typically 20 to 30% too narrow, by our tests."], "values": {"infrared_active_lines": 10, "strongest_line_cm-1": 305, "its_intensity_km_per_mol": 2646, "total_intensity_km_per_mol": 4871, "highest_polar_longitudinal_frequency_cm-1": 544, "lines": [{"frequency_cm-1": 70, "symmetry": "E (⊥ c)", "relative_intensity": 6, "raman_active": true, "kinetic_energy": "Se 52%, La 34%"}, {"frequency_cm-1": 88, "symmetry": "E (⊥ c)", "relative_intensity": 0, "raman_active": true, "kinetic_energy": "Se 89%"}, {"frequency_cm-1": 107, "symmetry": "B2 (∥ c)", "relative_intensity": 5, "raman_active": true, "kinetic_energy": "Se 61%, La 36%"}, {"frequency_cm-1": 121, "symmetry": "E (⊥ c)", "relative_intensity": 0, "raman_active": true, "kinetic_energy": "La 95%"}, {"frequency_cm-1": 149, "symmetry": "A1", "relative_intensity": null, "raman_active": true, "kinetic_energy": "Se 88%"}, {"frequency_cm-1": 204, "symmetry": "A1", "relative_intensity": null, "raman_active": true, "kinetic_energy": "La 88%"}, {"frequency_cm-1": 228, "symmetry": "E (⊥ c)", "relative_intensity": 22, "raman_active": true, "kinetic_energy": "Mg 77%, Se 23%"}, {"frequency_cm-1": 304, "symmetry": "B2 (∥ c)", "relative_intensity": 0, "raman_active": true, "kinetic_energy": "O 96%", "motion": "stretches La–O"}, {"frequency_cm-1": 305, "symmetry": "E (⊥ c)", "relative_intensity": 100, "raman_active": true, "kinetic_energy": "O 91%", "motion": "stretches La–O"}, {"frequency_cm-1": 309, "symmetry": "B2 (∥ c)", "relative_intensity": 21, "raman_active": true, "kinetic_energy": "Mg 83%"}, {"frequency_cm-1": 440, "symmetry": "E (⊥ c)", "relative_intensity": 0, "raman_active": true, "kinetic_energy": "O 100%", "motion": "stretches La–O"}, {"frequency_cm-1": 482, "symmetry": "B2 (∥ c)", "relative_intensity": 28, "raman_active": true, "kinetic_energy": "O 84%", "motion": "stretches La–O"}]}, "structure": {"cell": {"a": 4.05, "c": 9.328}, "sites": [["La", "2g", 0, 0.5, 0.3675], ["Mg", "1a", 0, 0, 0], ["O", "1c", 0.5, 0.5, 0.5], ["O", "1d", 0, 0, 0.5], ["Se", "2g", 0, 0.5, 0.825]], "relaxed_in": "r²SCAN", "starting_structure": "a calculated one, made by putting other elements into a structure from the Materials Project or the Crystallography Open Database and relaxing it with the learned potential PET-OMat"}, "ground_state": {"method": "r²SCAN", "program": "dft", "energy_above_hull_meV_per_atom": 53, "magnetic_order": "none"}, "notes_on_the_results": {"notes": ["The Born charges, as means over directions and each element's atoms, are 4.26 for La, 1.98 for Mg, −2.97 for O and −2.28 for Se. A line's dipole needn't follow from the mean Born charges, since their principal values run from −2.91 to −1.81 for Se."]}, "run_times": {"this_property": ["r²SCAN DFPT Γ-point phonons, permittivity and Born charges with their ground state (7 atoms, 64 k-points, further k-points of its own for the field's response): 60 s on 4 vCPUs (AMD EPYC)."]}}